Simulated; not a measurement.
{"formula": "TbBi2O4Br", "space_group": "P4/mmm", "property": "electronic permittivity and Born charges", "method": {"name": "HSE06 perturbation theory, with the ions held, on the structure from r²SCAN", "program": "our DFT code", "known_error": "In our tests of HSE06 on 19 crystals without moments, the electronic permittivity was typically 2% from the measured one, and at worst 35% too low, but no tested crystal had 4f in the core."}, "notes": ["The indices and the reflectance, at normal incidence, hold well below the gap and above the vibrations, and the polarisability is by Clausius and Mossotti's relation. A single permittivity is a mean over directions, and the single index and the reflectance follow from the mean electronic permittivity. The principal indices are listed lowest first, and the birefringence is their spread.", "Tensors have x along a and y in the plane of a and b, and a Born tensor is that of the atom at its site's listed position, with a row for each direction of the field.", "The structure's stability wasn't tested in HSE06.", "The values leave out spin–orbit coupling.", "The remaining notes are on the crystal's structure and ground state.", "Tb is calculated as trivalent, with its 4f electrons held in the core, so their moment and levels are left out. Its PAW file is pslibrary's, regenerated with an added f projector that was set by agreement with VASP.", "Tb's filled 4f level can really lie above the anions' bands, and narrow the gap greatly.", "The gap in r²SCAN is typically 20 to 30% too narrow, by our tests.", "With spin–orbit coupling a gap in r²SCAN is usually too narrow, so it needn't be nearer the real one than the gap without.", "The ground state's values with spin–orbit coupling are our DFT code's without it, plus the changes that VASP finds in r²SCAN, since our DFT code can't add it with our PAW files that hold 4f electrons in the core."], "caution": "The crystal's structure or ground state is in some doubt; see the notes after the results.", "structure": {"cell": {"a": 3.886, "c": 9.265}, "sites": [["Tb", "1a", 0, 0, 0], ["Bi", "2h", 0.5, 0.5, 0.2683], ["O", "4i", 0, 0.5, 0.1497], ["Br", "1b", 0, 0, 0.5]], "relaxed_in": "r²SCAN", "starting_structure": "a measured one from the Crystallography Open Database"}, "values": {"electronic_permittivity": 5.14, "refractive_index": 2.27, "principal_refractive_indices": [2.159, 2.32, 2.32], "birefringence": 0.161, "reflectance_below_the_gap": 0.15, "electronic_polarisability_Å3_per_formula_unit": 19.4, "electronic_permittivity_tensor": [[5.38, 0, 0], [0, 5.38, 0], [0, 0, 4.66]], "born_charges_e": [{"site": "Tb", "mean": 4.21, "tensor": [[3.71, 0, 0], [0, 3.71, 0], [0, 0, 5.21]]}, {"site": "Bi", "mean": 4.35, "tensor": [[5.1, 0, 0], [0, 5.1, 0], [0, 0, 2.83]]}, {"site": "O", "mean": -2.77, "tensor": [[-3.88, 0, 0], [0, -2.17, 0], [0, 0, -2.27]]}, {"site": "Br", "mean": -1.82, "tensor": [[-1.83, 0, 0], [0, -1.83, 0], [0, 0, -1.81]]}]}, "ground_state": {"method": "r²SCAN", "program": "our DFT code", "energy_above_hull_meV_per_atom": 0, "magnetic_order_without_4f_moments": "none"}, "notes_on_the_results": {"notes": ["The remaining notes are on the crystal's structure and ground state.", "The ground state's band edges weren't searched for again with spin–orbit coupling, so its gap with that may be too wide."]}, "run_times": {"this_property": ["Our DFT code, HSE06 single point (8 atoms, 32 k-points): 17 s on 16 vCPUs (Intel Xeon).", "Our DFT code, HSE06 DFPT permittivity and Born charges with their ground state (8 atoms, 32 k-points, 256-point k-mesh for the field's response in a reduced basis, 400-point k-mesh for the sum of the electric susceptibility, 18-point k-mesh for the exact exchange in that response): 12 min on 32 vCPUs (Intel Xeon).", "Together these used 6.2 vCPU-hours."]}}